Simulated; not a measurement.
{"formula": "YOF", "space_group": "Pnma", "property": "infrared spectrum", "method": {"name": "r²SCAN, from the harmonic vibrations at Γ and the Born charges", "program": "dft", "known_error": "In our tests of r²SCAN on 200 measured infrared and Raman lines of 41 crystals, half of the frequencies were within 1.6% and nine in ten within 7%, soft ones worst, but no intensity was compared with a measurement."}, "notes": ["By symmetry, the optical modes are 6Ag + 3B1g + 6B2g + 3B3g, seen in Raman spectra alone; 5B1u + 2B2u + 5B3u, seen in infrared spectra alone; and 3Au, seen in neither.", "Only a few kinds of bond are examined in naming a mode's motion, so it may also stretch others.", "The lines are at their harmonic, transverse frequencies. Stability away from Γ wasn't calculated. Intensities are areas, averaged over directions and for a mole of the formula as it's written. A relative one has the largest as 100, and is null where symmetry forbids the line. Brackets give the direction of the field that is absorbed. Only the main shares of the kinetic energy are given.", "The remaining notes are on the crystal's structure and ground state.", "The gap in r²SCAN is typically 20 to 30% too narrow, by our tests."], "caution": "Some of these results are doubtful; see the notes after them.", "values": {"infrared_active_lines": 12, "strongest_line_cm-1": 264, "its_intensity_km_per_mol": 403, "total_intensity_km_per_mol": 1783, "highest_polar_longitudinal_frequency_cm-1": 591, "lines": [{"frequency_cm-1": 117, "symmetry": "Ag", "relative_intensity": null, "raman_active": true, "kinetic_energy": "Y 72%, F 18%"}, {"frequency_cm-1": 129, "symmetry": "Au", "relative_intensity": null, "raman_active": false, "kinetic_energy": "Y 95%"}, {"frequency_cm-1": 138, "symmetry": "B3g", "relative_intensity": null, "raman_active": true, "kinetic_energy": "Y 97%"}, {"frequency_cm-1": 160, "symmetry": "B2g", "relative_intensity": null, "raman_active": true, "kinetic_energy": "F 71%, O 28%", "motion": "stretches Y–F"}, {"frequency_cm-1": 163, "symmetry": "B3u (∥ a)", "relative_intensity": 0, "raman_active": false, "kinetic_energy": "Y 67%, F 23%"}, {"frequency_cm-1": 163, "symmetry": "B1g", "relative_intensity": null, "raman_active": true, "kinetic_energy": "Y 99%"}, {"frequency_cm-1": 177, "symmetry": "Ag", "relative_intensity": null, "raman_active": true, "kinetic_energy": "Y 85%"}, {"frequency_cm-1": 213, "symmetry": "B1u (∥ c)", "relative_intensity": 6, "raman_active": false, "kinetic_energy": "F 58%, O 23%, Y 19%", "motion": "stretches Y–F"}, {"frequency_cm-1": 215, "symmetry": "B2g", "relative_intensity": null, "raman_active": true, "kinetic_energy": "Y 89%"}, {"frequency_cm-1": 219, "symmetry": "B1u (∥ c)", "relative_intensity": 0, "raman_active": false, "kinetic_energy": "Y 74%, F 25%"}, {"frequency_cm-1": 227, "symmetry": "Au", "relative_intensity": null, "raman_active": false, "kinetic_energy": "F 90%", "motion": "stretches Y–F"}, {"frequency_cm-1": 231, "symmetry": "B3u (∥ a)", "relative_intensity": 54, "raman_active": false, "kinetic_energy": "F 70%, Y 26%", "motion": "stretches Y–F"}, {"frequency_cm-1": 240, "symmetry": "B2u (∥ b)", "relative_intensity": 86, "raman_active": false, "kinetic_energy": "F 72%, Y 23%", "motion": "stretches Y–F"}, {"frequency_cm-1": 241, "symmetry": "Ag", "relative_intensity": null, "raman_active": true, "kinetic_energy": "F 50%, Y 40%", "motion": "stretches Y–F"}, {"frequency_cm-1": 248, "symmetry": "B3u (∥ a)", "relative_intensity": 30, "raman_active": false, "kinetic_energy": "F 57%, Y 30%", "motion": "stretches Y–F"}, {"frequency_cm-1": 264, "symmetry": "B1u (∥ c)", "relative_intensity": 100, "raman_active": false, "kinetic_energy": "F 62%, Y 25%", "motion": "stretches Y–F"}, {"frequency_cm-1": 297, "symmetry": "B2g", "relative_intensity": null, "raman_active": true, "kinetic_energy": "Y 98%"}, {"frequency_cm-1": 325, "symmetry": "Ag", "relative_intensity": null, "raman_active": true, "kinetic_energy": "F 86%", "motion": "stretches Y–F"}, {"frequency_cm-1": 354, "symmetry": "B3g", "relative_intensity": null, "raman_active": true, "kinetic_energy": "F 80%, O 18%", "motion": "stretches Y–F"}, {"frequency_cm-1": 359, "symmetry": "B1g", "relative_intensity": null, "raman_active": true, "kinetic_energy": "F 84%, O 16%", "motion": "stretches Y–F"}, {"frequency_cm-1": 366, "symmetry": "B3u (∥ a)", "relative_intensity": 65, "raman_active": false, "kinetic_energy": "O 81%", "motion": "stretches Y–O"}, {"frequency_cm-1": 376, "symmetry": "B2g", "relative_intensity": null, "raman_active": true, "kinetic_energy": "F 89%", "motion": "stretches Y–F"}, {"frequency_cm-1": 380, "symmetry": "Au", "relative_intensity": null, "raman_active": false, "kinetic_energy": "O 85%", "motion": "stretches Y–O"}, {"frequency_cm-1": 382, "symmetry": "B2u (∥ b)", "relative_intensity": 73, "raman_active": false, "kinetic_energy": "O 82%", "motion": "stretches Y–O"}, {"frequency_cm-1": 430, "symmetry": "Ag", "relative_intensity": null, "raman_active": true, "kinetic_energy": "O 75%, F 24%", "motion": "stretches Y–O"}, {"frequency_cm-1": 440, "symmetry": "B2g", "relative_intensity": null, "raman_active": true, "kinetic_energy": "O 74%, F 26%", "motion": "stretches Y–O"}, {"frequency_cm-1": 441, "symmetry": "B1g", "relative_intensity": null, "raman_active": true, "kinetic_energy": "O 83%, F 16%", "motion": "stretches Y–O"}, {"frequency_cm-1": 449, "symmetry": "Ag", "relative_intensity": null, "raman_active": true, "kinetic_energy": "O 88%", "motion": "stretches Y–O"}, {"frequency_cm-1": 449, "symmetry": "B3g", "relative_intensity": null, "raman_active": true, "kinetic_energy": "O 80%, F 19%", "motion": "stretches Y–O"}, {"frequency_cm-1": 456, "symmetry": "B1u (∥ c)", "relative_intensity": 27, "raman_active": false, "kinetic_energy": "O 76%, F 23%", "motion": "stretches Y–O"}, {"frequency_cm-1": 507, "symmetry": "B1u (∥ c)", "relative_intensity": 0, "raman_active": false, "kinetic_energy": "O 75%, F 16%", "motion": "stretches Y–O"}, {"frequency_cm-1": 538, "symmetry": "B3u (∥ a)", "relative_intensity": 0, "raman_active": false, "kinetic_energy": "O 78%, F 21%", "motion": "stretches Y–O"}, {"frequency_cm-1": 556, "symmetry": "B2g", "relative_intensity": null, "raman_active": true, "kinetic_energy": "O 92%", "motion": "stretches Y–O"}]}, "structure": {"cell": {"a": 7.617, "b": 3.798, "c": 5.41}, "sites": [["Y", "4c", 0.128, 0.25, 0.2118], ["O", "4c", 0.3605, 0.25, 0.4831], ["F", "4c", 0.3939, 0.25, 0.9834]], "relaxed_in": "r²SCAN", "starting_structure": "a calculated one from the Open Quantum Materials Database"}, "ground_state": {"method": "r²SCAN", "program": "dft", "energy_above_hull_meV_per_atom": 13, "magnetic_order": "none"}, "notes_on_the_results": {"notes": ["The second strongest line, at 240 cm⁻¹, is 86% as strong as the strongest, so a small error could make them change places.", "The Born charges, as means over directions and each element's atoms, are 3.75 for Y, −2.35 for O and −1.40 for F.", "The remaining notes are on the crystal's structure and ground state.", "The crystal lies 13 meV per atom above another structure of this formula, a measured one (COD 2106385) in space group R-3m."]}, "run_times": {"this_property": ["r²SCAN DFPT Γ-point phonons, permittivity and Born charges with their ground state (12 atoms, 60 k-points, further k-points of its own for the field's response): 20 s on 16 vCPUs (AMD EPYC)."]}}